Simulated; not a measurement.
{"formula": "CaGe2NbO7", "space_group": "C2", "property": "band gap and magnetic moments under pressure", "method": {"name": "r²SCAN, from cells of slightly less and more volume with the shape and atoms relaxed, at 0 K", "program": "dft", "known_error": "In our tests of r²SCAN on nine mostly stiff crystals without moments, the gap's dE/d ln V was on average 1.0 eV from the measured one and its dE/dP 7 meV per GPa, though a soft crystal's error per GPa can be many times that, and those tests say nothing of a magnet's slopes."}, "notes": ["The remaining notes are on the crystal's structure and ground state.", "r²SCAN can choose the wrong magnetic order, or give one to a crystal that really has none."], "caution": "Some of these results are doubtful; see the notes after them.", "structure": {"cell": {"a": 6.924, "b": 8.741, "c": 4.84, "beta": 100.25}, "sites": [["Ca", "2a", 0, 0, 0], ["Ge", "4c", 0.2214, 0.2833, 0.4213], ["Nb", "2a", 0, 0.6082, 0], ["O", "2b", 0, 0.2068, 0.5], ["O", "4c", 0.1113, 0.7926, 0.2665], ["O", "4c", 0.1919, 0.4535, 0.2333], ["O", "4c", 0.2234, 0.6332, 0.7972]], "relaxed_in": "r²SCAN", "starting_structure": "a calculated one from the Alexandria database"}, "values": {"gap_slope_with_pressure_meV_per_GPa": -5.3, "gap_slope_with_log_volume_eV": 0.69, "least_direct_gap_slope_with_log_volume_eV": -0.01, "log_moment_slope_with_log_volume": 0.09, "hydrostatic_bulk_modulus_GPa": 129}, "ground_state": {"method": "r²SCAN", "program": "dft", "energy_above_hull_meV_per_atom": 105, "band_gap_eV": 0.83, "magnetic_order": "ferromagnetic"}, "notes_on_the_results": {"notes": ["With 2% less and more volume (steps of 0.02 in ln V), and the shape and atoms relaxed, in the same magnetic order, the pressure changes by +2.61 and −2.56 GPa, which is a bulk modulus of 129 GPa. Each 1% of volume changes a by 0.18%, b by 0.57% and c by 0.30%, and the angles too.", "The r²SCAN gap changes by −14 meV when squeezed and by +14 meV when stretched, so dE/d ln V is 0.69 eV and dE/dP is −5.3 meV per GPa.", "The least direct gap changes by +1 meV when squeezed and by 0 meV when stretched, so its dE/d ln V is −0.01 eV and its dE/dP is 0.1 meV per GPa.", "The integral of the spin density's size, which is 0.10 μB per atom, changes by −0.17% when squeezed and by +0.20% when stretched, so d ln m/d ln V is 0.09. The net moment doesn't change.", "A slope of under 1 eV in the volume is within the method's error, so even its sign is unsure.", "The remaining notes are on the crystal's structure and ground state.", "Without a U, the gap in r²SCAN of a compound with moments on an open d shell can be several times too narrow."]}, "run_times": {"this_property": ["r²SCAN relaxation in a fixed cell, 9 runs (11 atoms, 288 k-points, spin-polarised): from 20 s (2 steps) to 42 s (5 steps) on 16 vCPUs (AMD EPYC), summing to 4.8 min.", "r²SCAN single point with band energies, 3 runs (11 atoms, 288 k-points, spin-polarised): from 18 s (bands at 78 k-points) to 47 s (bands at 80 k-points) on 16 vCPUs, summing to 84 s.", "Together these used 99 vCPU-minutes."]}}